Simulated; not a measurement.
{"formula": "YTaCo2", "space_group": "P4/mmm", "property": "Bader charges", "method": {"name": "r²SCAN, with Bader's analysis of the density", "program": "our DFT code", "known_error": "In our tests on over 100 crystals, our DFT code's and VASP's mean charges of an element differed by 0.01 e in the median, and by about 0.3 e at most, in perchlorates, where our DFT code's match a calculation with all the electrons."}, "notes": ["A Bader charge is not an oxidation state: in a salt it's usually smaller, and in an alloy it also counts how the atoms share the space.", "Our own script averages the atoms' charges, and gives any maximum of the density on a bond between two like atoms of a non-metal or metalloid to those atoms.", "Electrons between the atoms, as in an electride, count as an atom's unless the density has a maximum there.", "The values leave out spin–orbit coupling.", "The remaining notes are on the crystal's structure and ground state.", "r²SCAN puts the magnetic metals Cr, Fe and Co too low in energy beside many of their compounds, so one that has been made can seem unstable, most of all where that element is among its competing phases.", "r²SCAN can give a metal moments that are too large, or that the real one lacks, and can choose the wrong order."], "structure": {"cell": {"a": 3.162, "c": 6.684}, "sites": [["Y", "1a", 0, 0, 0], ["Ta", "1b", 0, 0, 0.5], ["Co", "2h", 0.5, 0.5, 0.2945]], "relaxed_in": "r²SCAN", "starting_structure": "a calculated one from the Alexandria database"}, "values": {"mean_charges_e": {"Y": 1.42, "Ta": 0.96, "Co": -1.19}, "mean_basin_volumes_Å3": {"Y": 15.4, "Ta": 15.2, "Co": 18.1}}, "ground_state": {"method": "r²SCAN", "program": "our DFT code", "energy_above_hull_meV_per_atom": 27, "magnetic_order": "antiferromagnetic"}, "run_times": {"this_property": ["Our DFT code, r²SCAN single point with Bader charges (8 atoms, 1,734 k-points, spin-polarised): 30 s on 16 vCPUs (AMD EPYC)."]}}